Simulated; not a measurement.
{"formula": "Tl5AgI4Br2", "space_group": "Amm2", "property": "electric field gradients and quadrupole couplings", "method": {"name": "r²SCAN+rVV10", "program": "dft", "known_error": "In our tests on 74 crystals, 83 quadrupole couplings of various elements lay typically 10% from the measured ones, and within 25% four times in five, though small ones can be far off."}, "notes": ["The gradients are for atoms at rest. Vzz is the tensor's principal value of largest size. A coupling is the size of eQVzz/h, for the isotope's tabulated quadrupole moment Q (Stone, IAEA, INDC(NDS)-0833, 2021). A site's number counts its element's sites in the structure's order.", "Spin–orbit coupling is left out, which can move the gradients at and beside Tl and I. In our tests it moved some heavy elements' by next to nothing, and Bi's in Bi₂Se₃ by over half.", "We haven't compared a gradient at Tl1 and Tl2 with measurement, so the known error doesn't cover it.", "The remaining notes are on the crystal's structure and ground state.", "r²SCAN+rVV10 puts Cu's and Ag's filled d levels too high, so such a compound's gap is typically 1 to 2 eV too narrow, and can close.", "With spin–orbit coupling a gap in r²SCAN+rVV10 is usually too narrow, so it needn't be nearer the real one than the gap without."], "caution": "Some of these results are doubtful; see the notes after them.", "values": {"sites": {"Tl1": {"Vzz_1e21_V_per_m2": -3.7, "asymmetry": 0.93}, "Tl2": {"Vzz_1e21_V_per_m2": 9.45, "asymmetry": 0.39}, "Ag": {"Vzz_1e21_V_per_m2": -3.04, "asymmetry": 0.1}, "I1": {"Vzz_1e21_V_per_m2": 13.7, "asymmetry": 0.17, "isotope": "127I", "quadrupole_coupling_size_MHz": 228, "highest_NQR_line_MHz": 68.0}, "I2": {"Vzz_1e21_V_per_m2": -17.3, "asymmetry": 0.43, "isotope": "127I", "quadrupole_coupling_size_MHz": 288, "highest_NQR_line_MHz": 83.5}, "Br": {"Vzz_1e21_V_per_m2": -5.86, "asymmetry": 0.31, "Vzz_axis": "at 70° to its shortest bond (to Tl)", "isotope": "79Br", "quadrupole_coupling_size_MHz": 43.7, "highest_NQR_line_MHz": 22.2}}}, "structure": {"cell": {"a": 10.238, "b": 11.515, "c": 8.29}, "sites": [["Tl", "2a", 0, 0, 0], ["Tl", "8f", 0.2458, 0.2193, 0.5068], ["Ag", "2b", 0.5, 0, 1.0054], ["I", "4c", 0.2827, 0, 0.7943], ["I", "4e", 0.5, 0.1817, 0.2366], ["Br", "4d", 0, 0.2119, 0.25]], "relaxed_in": "r²SCAN+rVV10", "starting_structure": "a calculated one from the Alexandria database"}, "ground_state": {"method": "r²SCAN+rVV10", "program": "dft", "energy_above_hull_meV_per_atom": 94, "magnetic_order": "none"}, "notes_on_the_results": {"notes": ["By Löwdin's projections, Br's p orbital along the axis of Vzz holds 1.85 electrons, and the two across it 1.77 each on average. These counts move charge from anions to cations, so they compare only between sites with like neighbours, and to about 0.03 electron. In our tests an imbalance of under 0.2 electron followed the gradient poorly.", "Where the asymmetry is near 1, Vzz's sign and axis say little.", "The remaining notes are on the crystal's structure and ground state.", "The crystal's relaxation moved far from the starting structure."]}, "run_times": {"this_property": ["r²SCAN+rVV10 single point with electric field gradients (12 atoms, 96 k-points): 88 s on 4 vCPUs (Intel Xeon).", "r²SCAN+rVV10 single point (12 atoms, 96 k-points): 2.0 min on 4 vCPUs (Intel Xeon).", "Together these used 14 vCPU-minutes."]}}